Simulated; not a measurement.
{"material": "amorphous Si₀.₉Ge₀.₁O₂ on Si", "family": "amorphous insulators on silicon, germanium and other cubic channels", "design": {"channel": "Si", "host": "Si", "guest": "Ge", "share": 0.1, "nitrogen": 0}, "what": "one periodic stack of amorphous Si₀.₉Ge₀.₁O₂ and Si(001), with two interfaces", "formula": "Ge4O100Si126", "method": "A stack is periodic, with two abrupt interfaces on Si(001), and has no native oxide, interlayer, hydrogen or fixed charge. The insulator has just enough extra anions to take the electrons of the faces' cut bonds. The insulator was melted and quenched between the faces by the learned potential PET-MAD, with every mass set to 25 u, under restraints that keep the channel whole, its back bonds free of anions, the anions apart and the film unpolarised. Then r²SCAN relaxed it for up to about eight steps at one k-point, with the channel's inner planes held, and lined up the two sides by the potentials at their atoms. The insulator's edges are medians over 6 cells of the glass alone, which PET-MAD quenched and r²SCAN relaxed. They are from PBE0 with 1/ε∞ of exact exchange, in one snapshot of PET-MAD's zero-point and 300 K vibrations. The channel's edges are HSE06's at r²SCAN's lattice, with the valence edge raised as spin–orbit coupling raises r²SCAN's. The code is our DFT code, but for the channel's lattice and spin–orbit shift and the glass's ε∞, which are VASP's.", "check_against_measurements": {"summary": "This method failed its check, against internal photoemission from one group on 12 channels and photoemission from seven groups on silicon. Between channels, a change in the insulator's conduction edge over the channel's valence edge was 0.68 eV off (root mean square), where 0.5 was allowed and predicting no change gives 0.70. A change of insulator was 0.69 eV off for electrons, against 0.64, and 0.87 for holes, against 0.92. Without silica, both were about twice as far off as predicting no change. Against internal photoemission, the conduction edges of insulators other than silica lay 0.5 eV too low on silicon, on average, and 0.5 eV too high on germanium. Barriers for holes were 0.7 eV too high on average, and Al₂O₃'s and HfO₂'s on silicon 0.9 to 2.3 eV too high. Nine of the alloy channels weren't compared, SiGe among them. The channel's gap, which the barrier for electrons subtracts, is unchecked, as are the density, the permittivity and the bonds.", "properties": {}}, "caveats": ["The potential feels no long-range field, and it sets where the ions near the interface end up, and so the interface's dipole. Melting eight pairs again in r²SCAN moved their mean barriers by up to 0.7 eV, and the standard errors leave that out.", "A stack has a gap if r²SCAN gives it over 0.3 eV at its one k-point. The others are averaged in, and the mean is unsound if they are the majority.", "By our own rule, a cell is partly crystallised if its cations' strongest Bragg peak is over half a perfect crystal's. Glassy ones have 0.15 to 0.4 of it, and some lie between.", "The hybrid's gaps of these glasses can miss those of real films by about 2 eV either way. Silica's is 9.9 eV against a measured 8.9 (Afanas'ev and Stesmans, 2000)."], "against_photoemission": "This very pair wasn't compared. In the check's SiO₂ on Si, the insulator's conduction edge over the channel's valence edge is 0.11 eV below the median of 3 series of measurements (whose values span 0.2 eV), and the barrier for holes is 1.13 eV above the median of 5 series of measurements (whose values span 0.5 eV). This design may miss by another amount.", "this_stack": {"electron_barrier_ev": null, "hole_barrier_ev": null, "r2scan_gap_at_one_k_point_ev": 0.044}, "mean_of_all_stacks": {"electron_barrier_ev": null, "hole_barrier_ev": null, "percent_with_a_gap": 40.0}, "partly_crystallised": false, "strongest_bragg_peak_of_the_cations": 0.302, "mean_atom_of_the_channel_faces": {"bonds_to_insulator_anions": 2.312, "bonds_to_insulator_cations": 0.0, "bonds_along_the_face": 0.0, "share_with_under_four_bonds": 0.0}, "largest_force_left_ev_angstrom": 0.117, "quench_ps": 13.8, "structure_from_learned_potential": {"lattice_angstrom": [[10.88, 0.0, 0.0], [0.0, 10.88, 0.0], [0.0, 0.0, 31.585]], "sites_fractional": [["Si", 0.0045, 0.0159, 0.4341], ["Si", 0.2801, 0.2936, 0.4251], ["Si", 0.0001, 0.5193, 0.4264], ["Si", 0.219, 0.7084, 0.4289], ["Si", 0.5206, 0.0202, 0.4333], ["Si", 0.6968, 0.1562, 0.49], ["Si", 0.5125, 0.4888, 0.4342], ["Si", 0.7112, 0.7217, 0.433], ["Si", 0.119, 0.3796, 0.3853], ["Si", 0.3742, 0.1247, 0.3898], ["Si", 0.1198, 0.8748, 0.3896], ["Si", 0.3802, 0.6158, 0.3881], ["Si", 0.6537, 0.3496, 0.3899], ["Si", 0.8562, 0.1504, 0.3889], ["Si", 0.6224, 0.8765, 0.3889], ["Si", 0.8645, 0.6342, 0.3865], ["Si", 0.997, 0.2487, 0.3441], ["Si", 0.2499, 0.998, 0.3465], ["Si", 0.9974, 0.753, 0.3446], ["Si", 0.2507, 0.5013, 0.3434], ["Si", 0.5051, 0.2481, 0.3463], ["Si", 0.7517, 0.0024, 0.3461], ["Si", 0.4968, 0.7518, 0.3455], ["Si", 0.7492, 0.4962, 0.345], ["Si", 0.125, 0.125, 0.3014], ["Si", 0.375, 0.375, 0.3014], ["Si", 0.125, 0.625, 0.3014], ["Si", 0.375, 0.875, 0.3014], ["Si", 0.625, 0.125, 0.3014], ["Si", 0.875, 0.375, 0.3014], ["Si", 0.625, 0.625, 0.3014], ["Si", 0.875, 0.875, 0.3014], ["Si", 0.0, 0.0, 0.2583], ["Si", 0.25, 0.25, 0.2583], ["Si", 0.0, 0.5, 0.2583], ["Si", 0.25, 0.75, 0.2583], ["Si", 0.5, 0.0, 0.2583], ["Si", 0.75, 0.25, 0.2583], ["Si", 0.5, 0.5, 0.2583], ["Si", 0.75, 0.75, 0.2583], ["Si", 0.125, 0.375, 0.2153], ["Si", 0.375, 0.125, 0.2153], ["Si", 0.125, 0.875, 0.2153], ["Si", 0.375, 0.625, 0.2153], ["Si", 0.625, 0.375, 0.2153], ["Si", 0.875, 0.125, 0.2153], ["Si", 0.625, 0.875, 0.2153], ["Si", 0.875, 0.625, 0.2153], ["Si", 0.0, 0.25, 0.1722], ["Si", 0.25, 0.0, 0.1722], ["Si", 0.0, 0.75, 0.1722], ["Si", 0.25, 0.5, 0.1722], ["Si", 0.5, 0.25, 0.1722], ["Si", 0.75, 0.0, 0.1722], ["Si", 0.5, 0.75, 0.1722], ["Si", 0.75, 0.5, 0.1722], ["Si", 0.125, 0.125, 0.1292], ["Si", 0.375, 0.375, 0.1292], ["Si", 0.125, 0.625, 0.1292], ["Si", 0.375, 0.875, 0.1292], ["Si", 0.625, 0.125, 0.1292], ["Si", 0.875, 0.375, 0.1292], ["Si", 0.625, 0.625, 0.1292], ["Si", 0.875, 0.875, 0.1292], ["Si", 0.996, 0.01, 0.0859], ["Si", 0.2377, 0.2554, 0.0831], ["Si", 0.0003, 0.4991, 0.0843], ["Si", 0.2447, 0.7592, 0.0878], ["Si", 0.4908, 0.0072, 0.0858], ["Si", 0.7452, 0.2523, 0.085], ["Si", 0.4992, 0.4994, 0.0872], ["Si", 0.7579, 0.7433, 0.0905], ["Si", 0.1207, 0.3885, 0.0345], ["Si", 0.342, 0.111, 0.0406], ["Si", 0.1423, 0.9044, 0.0463], ["Si", 0.3762, 0.6376, 0.0488], ["Si", 0.6125, 0.3674, 0.0417], ["Si", 0.8667, 0.1301, 0.0405], ["Si", 0.6436, 0.8841, 0.0547], ["Si", 0.8751, 0.6265, 0.0434], ["Si", 0.9891, 0.2467, 0.9941], ["Si", 0.2013, 0.0539, 0.9721], ["Si", 0.0061, 0.7749, 0.0097], ["Si", 0.2971, 0.4985, 0.9999], ["Si", 0.4763, 0.2475, 0.9968], ["Si", 0.7823, 0.9586, 0.0027], ["Si", 0.5246, 0.7574, 0.015], ["Si", 0.706, 0.5316, 0.004], ["Si", 0.6613, 0.5446, 0.7893], ["O", 0.1162, 0.1685, 0.5402], ["O", 0.1737, 0.9484, 0.8576], ["O", 0.4856, 0.9915, 0.9161], ["O", 0.2891, 0.7454, 0.4717], ["Si", 0.1813, 0.862, 0.8988], ["O", 0.7558, 0.4203, 0.5322], ["O", 0.7384, 0.0221, 0.5065], ["O", 0.5688, 0.4793, 0.6804], ["O", 0.2546, 0.3141, 0.6524], ["O", 0.6267, 0.0576, 0.8567], ["Si", 0.7158, 0.1663, 0.8406], ["Si", 0.9049, 0.2195, 0.7013], ["O", 0.7564, 0.7784, 0.6214], ["O", 0.0489, 0.2315, 0.6887], ["O", 0.1138, 0.0797, 0.4621], ["O", 0.1844, 0.6745, 0.5442], ["O", 0.7279, 0.4861, 0.9556], ["Si", 0.4761, 0.5947, 0.6714], ["O", 0.303, 0.4496, 0.544], ["Si", 0.3636, 0.2364, 0.9154], ["O", 0.978, 0.3253, 0.7934], ["O", 0.2958, 0.0663, 0.698], ["O", 0.1484, 0.1666, 0.8208], ["O", 0.5594, 0.4717, 0.7633], ["O", 0.6195, 0.6075, 0.44], ["O", 0.3066, 0.8383, 0.7188], ["Si", 0.5537, 0.982, 0.9607], ["O", 0.748, 0.7842, 0.4787], ["O", 0.4913, 0.4701, 0.4854], ["Ge", 0.971, 0.8444, 0.685], ["O", 0.8919, 0.1802, 0.5719], ["O", 0.8861, 0.108, 0.7347], ["O", 0.9869, 0.8916, 0.6282], ["Si", 0.8642, 0.3754, 0.5007], ["O", 0.9006, 0.8704, 0.9918], ["O", 0.3228, 0.8705, 0.5373], ["O", 0.4807, 0.2707, 0.9443], ["O", 0.3488, 0.5391, 0.6521], ["O", 0.0963, 0.6998, 0.9765], ["O", 0.6887, 0.6823, 0.7718], ["Si", 0.1421, 0.0195, 0.8132], ["O", 0.7673, 0.229, 0.884], ["O", 0.054, 0.3093, 0.6078], ["O", 0.545, 0.101, 0.9914], ["Si", 0.3013, 0.0626, 0.6467], ["Ge", 0.8508, 0.893, 0.5995], ["O", 0.9884, 0.5434, 0.7524], ["Si", 0.4712, 0.9926, 0.6107], ["O", 0.4188, 0.9602, 0.8346], ["O", 0.073, 0.7589, 0.8962], ["O", 0.9078, 0.4666, 0.4635], ["Si", 0.8844, 0.3047, 0.9009], ["O", 0.0044, 0.2598, 0.8758], ["Si", 0.4378, 0.5009, 0.5316], ["O", 0.4095, 0.1764, 0.8712], ["O", 0.7905, 0.4733, 0.7908], ["Si", 0.6856, 0.8184, 0.7512], ["O", 0.4297, 0.1278, 0.6298], ["O", 0.3226, 0.0959, 0.5107], ["Si", 0.8014, 0.5552, 0.918], ["O", 0.5669, 0.8917, 0.7706], ["Si", 0.4848, 0.0472, 0.869], ["O", 0.1036, 0.5202, 0.9136], ["Si", 0.8807, 0.0219, 0.7765], ["O", 0.8627, 0.3483, 0.7227], ["O", 0.4268, 0.651, 0.5347], ["Si", 0.1934, 0.1551, 0.4971], ["O", 0.5356, 0.4373, 0.5645], ["O", 0.4828, 0.8591, 0.9794], ["O", 0.5415, 0.6925, 0.6418], ["O", 0.3158, 0.5782, 0.9557], ["O", 0.4413, 0.651, 0.7178], ["Ge", 0.1754, 0.5275, 0.5705], ["O", 0.1628, 0.9382, 0.9428], ["Si", 0.3585, 0.6463, 0.912], ["Si", 0.2076, 0.4594, 0.8824], ["O", 0.759, 0.0256, 0.6058], ["O", 0.6104, 0.2298, 0.523], ["O", 0.6375, 0.2511, 0.8086], ["Si", 0.8206, 0.8989, 0.5004], ["O", 0.0885, 0.9457, 0.7074], ["O", 0.0574, 0.6992, 0.6894], ["Si", 0.0977, 0.5953, 0.7224], ["O", 0.0801, 0.1331, 0.982], ["O", 0.3862, 0.7474, 0.793], ["O", 0.6165, 0.1313, 0.4474], ["O", 0.2362, 0.9911, 0.7752], ["Si", 0.1269, 0.2421, 0.6456], ["O", 0.2284, 0.2821, 0.4737], ["Si", 0.0703, 0.2881, 0.8307], ["O", 0.9084, 0.6304, 0.9413], ["Si", 0.4838, 0.8466, 0.8103], ["O", 0.3966, 0.3832, 0.423], ["O", 0.287, 0.135, 0.9419], ["O", 0.8027, 0.8992, 0.7659], ["O", 0.5722, 0.789, 0.8466], ["Si", 0.5245, 0.3981, 0.7207], ["O", 0.914, 0.2896, 0.9516], ["O", 0.171, 0.1095, 0.6287], ["Si", 0.2822, 0.4325, 0.6806], ["O", 0.6758, 0.8064, 0.7007], ["Ge", 0.5265, 0.1805, 0.7718], ["O", 0.6021, 0.5515, 0.8364], ["O", 0.1082, 0.6131, 0.4437], ["O", 0.832, 0.1974, 0.6577], ["O", 0.1501, 0.4774, 0.6968], ["Si", 0.7905, 0.1696, 0.6097], ["O", 0.3737, 0.3938, 0.7189], ["O", 0.5773, 0.2611, 0.7248], ["O", 0.3373, 0.9312, 0.6244], ["O", 0.7026, 0.9594, 0.9585], ["O", 0.9878, 0.3641, 0.5294], ["O", 0.3784, 0.3751, 0.0027], ["Si", 0.9062, 0.4247, 0.7641], ["O", 0.8259, 0.1017, 0.8152], ["O", 0.6869, 0.2723, 0.5985], ["O", 0.5722, 0.929, 0.6398], ["Si", 0.6452, 0.342, 0.5553], ["O", 0.9301, 0.9314, 0.4676], ["O", 0.0095, 0.9762, 0.7962], ["O", 0.7323, 0.6614, 0.8925], ["Si", 0.6386, 0.802, 0.6511], ["Si", 0.4087, 0.9801, 0.5212], ["O", 0.3078, 0.785, 0.9059], ["O", 0.8179, 0.243, 0.4814], ["O", 0.5051, 0.6437, 0.9089], ["Si", 0.05, 0.6503, 0.9301], ["Si", 0.0156, 0.2544, 0.5624], ["O", 0.8574, 0.4473, 0.8893], ["Si", 0.6, 0.6619, 0.87], ["O", 0.3054, 0.5661, 0.8728], ["O", 0.2713, 0.3492, 0.9084], ["Si", 0.3048, 0.7309, 0.5226], ["O", 0.2111, 0.6391, 0.7528], ["O", 0.4813, 0.9511, 0.4775], ["O", 0.6128, 0.6475, 0.9972], ["Si", 0.2252, 0.9604, 0.725], ["Si", 0.3353, 0.7169, 0.7456], ["O", 0.1563, 0.4076, 0.8385], ["O", 0.8736, 0.8603, 0.546], ["O", 0.5025, 0.0007, 0.5607]]}, "structure_after_r2scan": {"lattice_angstrom": [[10.88, 0.0, 0.0], [0.0, 10.88, 0.0], [0.0, 0.0, 31.585]], "sites_fractional": [["Si", 0.0123, 0.0073, 0.4337], ["Si", 0.2797, 0.2929, 0.4255], ["Si", 0.002, 0.5187, 0.4267], ["Si", 0.2239, 0.705, 0.4288], ["Si", 0.5256, 0.0187, 0.4324], ["Si", 0.7057, 0.1529, 0.4885], ["Si", 0.5127, 0.4887, 0.4337], ["Si", 0.7122, 0.7209, 0.4329], ["Si", 0.1184, 0.3783, 0.3846], ["Si", 0.3769, 0.1238, 0.3891], ["Si", 0.1256, 0.8706, 0.3894], ["Si", 0.3805, 0.6154, 0.387], ["Si", 0.646, 0.359, 0.389], ["Si", 0.8698, 0.1377, 0.39], ["Si", 0.6246, 0.8755, 0.3874], ["Si", 0.8657, 0.633, 0.3858], ["Si", 0.9975, 0.2476, 0.3442], ["Si", 0.2508, 0.9978, 0.3462], ["Si", 0.9991, 0.7526, 0.3446], ["Si", 0.2506, 0.5003, 0.3435], ["Si", 0.5045, 0.2503, 0.346], ["Si", 0.7542, 0.0017, 0.3459], ["Si", 0.4977, 0.7504, 0.3451], ["Si", 0.7483, 0.4973, 0.3447], ["Si", 0.125, 0.125, 0.3014], ["Si", 0.375, 0.375, 0.3014], ["Si", 0.125, 0.625, 0.3014], ["Si", 0.375, 0.875, 0.3014], ["Si", 0.625, 0.125, 0.3014], ["Si", 0.875, 0.375, 0.3014], ["Si", 0.625, 0.625, 0.3014], ["Si", 0.875, 0.875, 0.3014], ["Si", 0.0, 0.0, 0.2583], ["Si", 0.25, 0.25, 0.2583], ["Si", 0.0, 0.5, 0.2583], ["Si", 0.25, 0.75, 0.2583], ["Si", 0.5, 0.0, 0.2583], ["Si", 0.75, 0.25, 0.2583], ["Si", 0.5, 0.5, 0.2583], ["Si", 0.75, 0.75, 0.2583], ["Si", 0.125, 0.375, 0.2153], ["Si", 0.375, 0.125, 0.2153], ["Si", 0.125, 0.875, 0.2153], ["Si", 0.375, 0.625, 0.2153], ["Si", 0.625, 0.375, 0.2153], ["Si", 0.875, 0.125, 0.2153], ["Si", 0.625, 0.875, 0.2153], ["Si", 0.875, 0.625, 0.2153], ["Si", 0.0, 0.25, 0.1722], ["Si", 0.25, 0.0, 0.1722], ["Si", 0.0, 0.75, 0.1722], ["Si", 0.25, 0.5, 0.1722], ["Si", 0.5, 0.25, 0.1722], ["Si", 0.75, 0.0, 0.1722], ["Si", 0.5, 0.75, 0.1722], ["Si", 0.75, 0.5, 0.1722], ["Si", 0.125, 0.125, 0.1292], ["Si", 0.375, 0.375, 0.1292], ["Si", 0.125, 0.625, 0.1292], ["Si", 0.375, 0.875, 0.1292], ["Si", 0.625, 0.125, 0.1292], ["Si", 0.875, 0.375, 0.1292], ["Si", 0.625, 0.625, 0.1292], ["Si", 0.875, 0.875, 0.1292], ["Si", 0.9951, 0.008, 0.0883], ["Si", 0.2407, 0.2456, 0.0803], ["Si", 0.0035, 0.4986, 0.0835], ["Si", 0.2498, 0.75, 0.0886], ["Si", 0.4901, 0.003, 0.0846], ["Si", 0.7488, 0.2524, 0.084], ["Si", 0.5014, 0.4996, 0.0862], ["Si", 0.7607, 0.7421, 0.0908], ["Si", 0.1275, 0.3876, 0.0334], ["Si", 0.3042, 0.0604, 0.0405], ["Si", 0.1465, 0.9026, 0.0518], ["Si", 0.3835, 0.6382, 0.0456], ["Si", 0.6298, 0.3837, 0.0398], ["Si", 0.8786, 0.1326, 0.0409], ["Si", 0.6496, 0.8852, 0.0549], ["Si", 0.8863, 0.6366, 0.0428], ["Si", 0.0035, 0.2449, 0.9932], ["Si", 0.2313, 0.0772, 0.9685], ["Si", 0.0133, 0.7872, 0.0084], ["Si", 0.3057, 0.4925, 0.9981], ["Si", 0.5105, 0.2835, 0.9861], ["Si", 0.789, 0.9673, 0.0044], ["Si", 0.5325, 0.7649, 0.0131], ["Si", 0.7208, 0.5496, 0.0027], ["Si", 0.6763, 0.5383, 0.7877], ["O", 0.1239, 0.1595, 0.5399], ["O", 0.1993, 0.9514, 0.8564], ["O", 0.497, 0.0072, 0.9161], ["O", 0.2961, 0.7342, 0.4719], ["Si", 0.2066, 0.8702, 0.8992], ["O", 0.7659, 0.4133, 0.533], ["O", 0.7485, 0.019, 0.5047], ["O", 0.5866, 0.4743, 0.6788], ["O", 0.2676, 0.3077, 0.6511], ["O", 0.6458, 0.0542, 0.8558], ["Si", 0.7396, 0.1578, 0.8391], ["Si", 0.9181, 0.2131, 0.7013], ["O", 0.7657, 0.7716, 0.6204], ["O", 0.0615, 0.2253, 0.6877], ["O", 0.1213, 0.0728, 0.4614], ["O", 0.1935, 0.6679, 0.5453], ["O", 0.7456, 0.4933, 0.9555], ["Si", 0.4909, 0.5881, 0.6719], ["O", 0.3107, 0.4458, 0.5446], ["Si", 0.3895, 0.2554, 0.9088], ["O", 0.9895, 0.3163, 0.793], ["O", 0.3122, 0.0616, 0.6959], ["O", 0.1647, 0.167, 0.8193], ["O", 0.5808, 0.4597, 0.7609], ["O", 0.6176, 0.6096, 0.4394], ["O", 0.3276, 0.8344, 0.7179], ["Si", 0.5515, 0.0033, 0.9631], ["O", 0.751, 0.7819, 0.4783], ["O", 0.4964, 0.4659, 0.4849], ["Ge", 0.9936, 0.8346, 0.6842], ["O", 0.9016, 0.1763, 0.572], ["O", 0.9017, 0.1011, 0.7348], ["O", 0.9997, 0.8789, 0.6271], ["Si", 0.8732, 0.3706, 0.5009], ["O", 0.9032, 0.8774, 0.9889], ["O", 0.3293, 0.8655, 0.5358], ["O", 0.5128, 0.3009, 0.9344], ["O", 0.365, 0.5312, 0.652], ["O", 0.1055, 0.711, 0.9755], ["O", 0.7035, 0.675, 0.769], ["Si", 0.1638, 0.0191, 0.8121], ["O", 0.7876, 0.226, 0.8816], ["O", 0.0671, 0.3046, 0.6069], ["O", 0.5189, 0.1303, 0.9905], ["Si", 0.313, 0.0565, 0.6447], ["Ge", 0.8625, 0.8849, 0.5993], ["O", 0.005, 0.5352, 0.752], ["Si", 0.482, 0.9862, 0.6087], ["O", 0.4386, 0.9611, 0.8341], ["O", 0.0938, 0.772, 0.8964], ["O", 0.9129, 0.4661, 0.4643], ["Si", 0.9015, 0.3027, 0.9007], ["O", 0.0243, 0.2609, 0.8761], ["Si", 0.4459, 0.4957, 0.5318], ["O", 0.4342, 0.1847, 0.8663], ["O", 0.807, 0.4705, 0.7908], ["Si", 0.7035, 0.8133, 0.7505], ["O", 0.44, 0.1221, 0.6266], ["O", 0.3312, 0.091, 0.5091], ["Si", 0.8186, 0.5555, 0.9165], ["O", 0.5874, 0.8882, 0.7708], ["Si", 0.5033, 0.0519, 0.8678], ["O", 0.1175, 0.5304, 0.9106], ["Si", 0.9023, 0.0122, 0.7762], ["O", 0.8763, 0.3427, 0.7223], ["O", 0.4358, 0.646, 0.5351], ["Si", 0.2001, 0.1481, 0.4967], ["O", 0.5444, 0.4303, 0.5639], ["O", 0.4876, 0.8764, 0.9806], ["O", 0.5521, 0.6892, 0.6424], ["O", 0.3288, 0.5706, 0.9532], ["O", 0.4559, 0.642, 0.7185], ["Ge", 0.1899, 0.5256, 0.5744], ["O", 0.1979, 0.955, 0.9412], ["Si", 0.3723, 0.6456, 0.9106], ["Si", 0.2189, 0.4719, 0.8778], ["O", 0.7728, 0.0186, 0.6055], ["O", 0.6197, 0.2253, 0.5218], ["O", 0.67, 0.2386, 0.8036], ["Si", 0.8281, 0.894, 0.4999], ["O", 0.1091, 0.9373, 0.7059], ["O", 0.0734, 0.6875, 0.6883], ["Si", 0.1151, 0.5877, 0.7227], ["O", 0.0986, 0.1403, 0.9765], ["O", 0.4026, 0.7481, 0.7925], ["O", 0.6231, 0.1276, 0.4463], ["O", 0.2573, 0.9923, 0.7736], ["Si", 0.1395, 0.2365, 0.6448], ["O", 0.2296, 0.2776, 0.4738], ["Si", 0.0856, 0.2877, 0.8302], ["O", 0.9229, 0.6392, 0.9373], ["Si", 0.5015, 0.8456, 0.8102], ["O", 0.3924, 0.3858, 0.4231], ["O", 0.3124, 0.1629, 0.9382], ["O", 0.8243, 0.8897, 0.7647], ["O", 0.5869, 0.7842, 0.8462], ["Si", 0.5461, 0.3873, 0.7183], ["O", 0.9231, 0.287, 0.9514], ["O", 0.1818, 0.1036, 0.6275], ["Si", 0.3, 0.423, 0.6804], ["O", 0.6902, 0.8073, 0.6999], ["Ge", 0.5559, 0.1682, 0.7681], ["O", 0.6103, 0.5466, 0.8335], ["O", 0.1112, 0.6113, 0.4427], ["O", 0.8437, 0.1899, 0.6579], ["O", 0.1706, 0.4691, 0.6984], ["Si", 0.8011, 0.1631, 0.6099], ["O", 0.3954, 0.3806, 0.7168], ["O", 0.6007, 0.251, 0.7209], ["O", 0.3484, 0.9245, 0.6225], ["O", 0.701, 0.994, 0.963], ["O", 0.9986, 0.3566, 0.5282], ["O", 0.3815, 0.3592, 0.9973], ["Si", 0.9206, 0.4181, 0.7639], ["O", 0.8502, 0.0861, 0.8165], ["O", 0.6953, 0.2631, 0.5983], ["O", 0.5836, 0.9246, 0.638], ["Si", 0.6542, 0.3348, 0.5554], ["O", 0.9382, 0.921, 0.4668], ["O", 0.0341, 0.969, 0.7941], ["O", 0.7464, 0.6546, 0.8888], ["Si", 0.6497, 0.7984, 0.6507], ["Si", 0.4161, 0.9741, 0.5199], ["O", 0.3299, 0.7877, 0.9071], ["O", 0.8264, 0.2403, 0.48], ["O", 0.5182, 0.6328, 0.9069], ["Si", 0.0652, 0.6606, 0.9287], ["Si", 0.0258, 0.2486, 0.562], ["O", 0.8738, 0.445, 0.8889], ["Si", 0.6123, 0.6544, 0.8682], ["O", 0.3136, 0.5816, 0.8686], ["O", 0.295, 0.3641, 0.9006], ["Si", 0.3127, 0.7243, 0.5229], ["O", 0.2256, 0.6385, 0.7528], ["O", 0.487, 0.9452, 0.4756], ["O", 0.622, 0.6598, 0.992], ["Si", 0.2451, 0.956, 0.7239], ["Si", 0.3518, 0.7135, 0.7456], ["O", 0.1641, 0.414, 0.8352], ["O", 0.8808, 0.8539, 0.5454], ["O", 0.5129, 0.9924, 0.5585]]}, "definitions": "The barrier for holes is the channel's valence edge less the insulator's, and that for electrons is the insulator's conduction edge less the channel's. By our own rule, the glass's valence edge passes over one filled level for every 20 anions, which in oxides usually puts it 0.2 to 0.7 eV under the highest, and with nitrogen can put it further. Its conduction edge passes over up to as many empty levels that are spread over fewer than ten atoms.", "notes_on_the_results": {"why_null": "Most of this design's stacks have no gap, so charge can cross their interfaces and pin the line-up. The mean barriers are left null, as are those of each stack with no gap."}, "run_times": ["r²SCAN and HSE06 on the channel's crystal in our DFT code (8 atoms): 26 s on 16 vCPUs (Intel Xeon).", "melt, quench and vibrations of the glass with PET-MAD, 6 runs (117 atoms): 914 to 1,904 s each on 4 vCPUs (AMD EPYC, Intel Xeon).", "r²SCAN relaxation of the glass in our DFT code, 6 runs (117 atoms): 102 to 720 s each on 16 vCPUs (AMD EPYC, Intel Xeon).", "levels of the glass in our DFT code, once with HSE06 and twice with dielectric-dependent PBE0, 6 runs (117 atoms): 226 to 558 s each on 16 vCPUs (AMD EPYC, Intel Xeon).", "melt and quench of the insulator on the channel with PET-MAD, 10 runs (230 atoms): 551 to 1,317 s each on 16 vCPUs (AMD EPYC, Intel Xeon).", "r²SCAN relaxation of the stack in our DFT code, 10 runs (230 atoms): 90 to 195 s each on 16 vCPUs (AMD EPYC, Intel Xeon)."]}